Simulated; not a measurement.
{"formula": "KNaEuNbO5", "space_group": "P4/nmm", "property": "surface energy and band edges", "of": {"face": "(1 0 0)", "termination": "2 O, with KNaEuNbO at 1.31 Å beneath it as cut"}, "method": {"name": "r²SCAN on a slab, with HSE06 for the band edges that are marked so", "program": "dft", "known_error": "Magnets with a gap are untested, and on ten faces of other crystals ionisation energies were on average 0.8 eV too low in r²SCAN and 0.4 eV off in HSE06, and up to 1.7 and 1.1 too low."}, "notes": ["The slab was started in the crystal's magnetic order, and no other was tried at the face.", "Its f electrons can settle in other orbitals than the crystal's, which isn't checked directly. In our tests that moved a metal's surface energy by about 0.1 J/m², and made an oxide's far too high.", "The moments are sizes, for each element's outermost atoms, however deep those lie. Each is within a sphere whose radius is about 0.4 of its atom's shortest bond, so a change in that bond at the face changes the value by that alone.", "The cut breaks 12.9 K–O (2.85 to 3.38 Å), 8.6 Eu–O (2.45 Å) and 8.6 Na–O (2.27 Å) bonds per nm², for the two new faces together.", "The slab's atoms weren't shaken in DFT, so any distortion that orders the orbitals at the face may have been missed. In our tests with a U on six faces whose ions have a choice of orbitals, shaking lowered two surface energies, by 12 and 23%.", "The slab is bare and stoichiometric. A learned potential (PET-OMat) chose its cut and starting positions, from which r²SCAN relaxed it, with its middle held. A reconstruction may have been missed.", "The remaining notes are on the crystal's structure and ground state.", "r²SCAN puts Eu's filled 4f levels too high, which narrows the gap of a compound of divalent Eu or closes it, and its volume can be 5% too small. It also binds trivalent Eu too weakly, by about 0.6 eV for each Eu atom beyond its usual error, in our test against measurement.", "Beside the open 4f shell of trivalent Ce, Eu or Yb, the gap in r²SCAN usually opens at the 4f levels, and was 4 to 8 times too narrow in our tests on five oxides.", "r²SCAN can choose the wrong magnetic order, or give one to a crystal that really has none."], "caution": "Some of these results are doubtful; see the notes after them.", "values": {"surface_energy_J_per_m2": 0.87, "ionisation_energy_eV": 4.03, "electron_affinity_eV": 3.2, "ionisation_energy_hse06_eV": 5.32, "electron_affinity_hse06_eV": 1.78, "gap_at_face_eV": 0.83, "tensile_surface_stress_averaged_over_directions_N_per_m": -0.2, "outer_atoms_move_out_from_slab_middle_A": {"O": -0.13}, "moment_within_spheres_of_topmost_atoms_μB": {"Eu": 5.95}, "their_moment_within_spheres_in_the_crystal_μB": {"Eu": 6.03}}, "structure": {"origin_choice": 2, "cell": {"a": 5.676, "c": 8.217}, "sites": [["K", "2a", 0.75, 0.25, 0], ["Na", "2c", 0.25, 0.25, 0.2422], ["Eu", "2b", 0.75, 0.25, 0.5], ["Nb", "2c", 0.25, 0.25, 0.741], ["O", "2c", 0.25, 0.25, 0.9652], ["O", "8j", 0.0184, 0.0184, 0.6691]], "relaxed_in": "r²SCAN", "starting_structure": "a calculated one from the Materials Project", "slab": {"atoms": 54, "thickness_A": 17.0, "surface_cell": {"a": 5.68, "b": 8.22, "gamma": 90.0}}}, "ground_state": {"method": "r²SCAN", "program": "dft", "energy_above_hull_meV_per_atom": 0, "magnetic_order": "antiferromagnetic"}, "notes_on_the_results": {"notes": ["Relaxing moves K atoms by up to 2.1 Å, so the values are of a face that has rearranged, and may no longer end as it was cut.", "The surface stress isn't converged with thickness: a thinner slab gives 0.0 N/m.", "The remaining notes are on the crystal's structure and ground state.", "Its Eu has a moment of about 6 μB, which marks it as trivalent, or nearly so. The real trivalent ion has no moment in its ground state, since its orbital moment, which is left out here, cancels its spin. r²SCAN also puts its one empty majority-spin 4f level at or just above the Fermi level, which closes any real gap or makes it far too narrow."]}, "run_times": {"this_property": ["The learned potential PET-OMat, first guess at the structure, which DFT may not use (18 atoms): 10 s on 4 vCPUs (AMD EPYC).", "The learned potential PET-OMat, screening and relaxations of candidate slabs, 4 runs: from 90 s (at most 96 atoms, 1 face) to 6.0 min (at most 96 atoms, 12 faces) on 16 vCPUs (AMD EPYC), summing to 13 min.", "r²SCAN relaxation in a fixed cell, 6 runs (spin-polarised, cell with vacuum): from 60 s (36 atoms, 12 k-points, 5 steps) to 3.0 min (90 atoms, 12 k-points, 5 steps) on 16 vCPUs, summing to 11 min.", "r²SCAN single point, 9 runs (spin-polarised, cell with vacuum): from 35 s (36 atoms, 25 k-points) to 3.5 min (90 atoms, 15 k-points) on 16 vCPUs, summing to 13 min.", "r²SCAN single point, 3 runs (18 atoms, spin-polarised): from 87 s (5×5×5 k-mesh) to 2.7 min (120 k-points) on 4 vCPUs (Intel Xeon), summing to 6.5 min.", "r²SCAN single point with band energies, 3 runs (spin-polarised, cell with vacuum): from 2.5 min (54 atoms, 25 k-points, bands at 28 k-points) to 7.8 min (90 atoms, 15 k-points, bands at 18 k-points) on 16 vCPUs (Intel Xeon), summing to 13 min.", "r²SCAN single point with band energies, 2 runs (18 atoms, bands at 1 k-point, spin-polarised): 19 s (32 k-points) and 27 s (64 k-points) on 4 vCPUs (Intel Xeon).", "HSE06 single point with band energies (18 atoms, 32 k-points, bands at 1 k-point, spin-polarised): 75 s on 16 vCPUs (AMD EPYC).", "HSE06 single point, 3 runs (spin-polarised, cell with vacuum): from 1.7 min (36 atoms, 6 k-points) to 4.0 min (36 atoms, 9 k-points) on 16 vCPUs, summing to 9.5 min.", "Together these used 17 vCPU-hours.", "These runs were for 3 cuts of its faces together."]}}